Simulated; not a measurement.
{"formula": "KPbSnBr6", "space_group": "P-31c", "property": "Mössbauer parameters", "of": {"nucleus": "119Sn"}, "method": {"name": "r²SCAN+rVV10", "program": "dft", "known_error": "In our tests its isomer shifts missed 27 measured ones by 0.12 mm/s on average, and its splittings were typically a quarter off, and too large for tin(II)."}, "notes": ["The parameters are for atoms at rest. Velocities are for the γ ray of 23.87 keV. The splitting has the sign of eQVzz, for the excited level's tabulated quadrupole moment Q of −132 mb (Stone, IAEA, INDC(NDS)-0833, 2021).", "The hyperfine field rests on the calculated magnetic order, leaves out its orbital and dipolar parts, and isn't given as a value. At Sb in Pd₂MnSb it was 15% too large (Phys. Rev. C 13, OSTI 7362589).", "The isomer shift is against CaSnO₃ or SnO₂, from the density at the nucleus by a straight line that is fitted to the measured shifts of 27 sites. How well it ranks similar crystals hasn't been tested.", "Spin–orbit coupling is left out, which can move the gradients at and beside Pb and Sn. In our tests it moved some heavy elements' by next to nothing, and Bi's in Bi₂Se₃ by over half.", "The gradients are those of the magnetic state, whose order, uneven filling of the orbitals or slight distortion can give a site a gradient or an asymmetry that the structure's symmetry forbids.", "The remaining notes are on the crystal's structure and ground state.", "Without spin–orbit coupling, the gap in r²SCAN+rVV10 of a compound of Pb, Bi or Po can be far wider than the real one, as it is in PbTe and Bi₂Te₃.", "r²SCAN+rVV10 can choose the wrong magnetic order, or give one to a crystal that really has none."], "caution": "The crystal's structure or ground state is in some doubt; see the notes after the results.", "structure": {"cell": {"a": 7.5, "c": 13.463}, "sites": [["K", "2b", 0, 0, 0], ["Pb", "2c", "1/3", "2/3", 0.25], ["Sn", "2d", "2/3", "1/3", 0.25], ["Br", "12i", 0.0247, 0.3773, 0.6278]], "relaxed_in": "r²SCAN+rVV10", "starting_structure": "a calculated one from the Alexandria database"}, "values": {"sites": {"Sn": {"isomer_shift_mm_per_s": 2.83, "quadrupole_splitting_mm_per_s": 0.01, "Vzz_1e21_V_per_m2": -0.148, "asymmetry": 0, "Vzz_axis": "along c", "contact_hyperfine_field_T": null}}}, "ground_state": {"method": "r²SCAN+rVV10", "program": "dft", "energy_above_hull_meV_per_atom": 95, "magnetic_order": "ferromagnetic", "kind_of_order_is_decided_in_this_method": false}, "notes_on_the_results": {"notes": ["At Sn the calculation gives a contact hyperfine field of +619.8 T, counted as positive along the crystal's net spin moment.", "By Löwdin's projections, Sn's valence shell holds 1.60 s and 1.66 p electrons, of which the p orbital along the axis of Vzz holds 0.55 electrons, and the two across it 0.55 each on average. These counts move charge from anions to cations, so they compare only between sites with like neighbours, and to about 0.03 electron. In our tests an imbalance of under 0.2 electron followed the gradient poorly. In a few test crystals an s electron was worth about +3.6 mm/s of shift, and a p electron −0.4.", "The remaining notes are on the crystal's structure and ground state.", "The magnetic order is undecided, since the lowest states are too close to rank with confidence. The spins lie 7.5 Å or more apart and hardly couple, so they would be paramagnetic at all but the lowest temperatures.", "The gap depends on the order: in r²SCAN+rVV10 and on the same k-points, another state, with opposed spins and no net moment, has a gap that is 0.08 eV wider."]}, "run_times": {"this_property": ["r²SCAN+rVV10 single point with electric field gradients (18 atoms, 108 k-points, spin-polarised): 51 s on 16 vCPUs (Intel Xeon).", "r²SCAN+rVV10 single point (18 atoms, 108 k-points, spin-polarised): 48 s on 16 vCPUs (Intel Xeon).", "Together these used 26 vCPU-minutes."]}}